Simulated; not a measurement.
{"material": "amorphous Hf₉₂Nb₈ oxide", "nominal_atomic_percent": {"Hf": 30.26, "Nb": 2.63, "O": 67.11}, "how_its_cells_were_made": "The learned potential PET-MAD-S 1.6 cooled 6 melts of about 100 atoms (starting temperature 4300 to 4500 K) at 94 to 99 K/ps, with its pressure corrected to DFT's, to 45% of their starting temperature, and then to 300 K in a few ps. VASP, in r²SCAN+rVV10 without spin, then relaxed each glass's atoms and volume at 0 K. Springs kept the hot anions from pairing. So fast a quench leaves more disorder than a real glass has, and the composition may really crystallise or unmix.", "cell": "Number 4 of 6. One cell's values scatter about the glass's.", "atoms_in_the_cell": {"Hf": 31, "Nb": 2, "O": 67}, "structure": {"method": "A learned potential's quench, last relaxed in r²SCAN+rVV10 by our DFT code.", "cubic_cell_side_angstrom": 10.778, "positions_angstrom": {"Hf": [[9.97, 7.09, 4.84], [1.52, 7.2, 10.45], [8.2, 2.01, 4.55], [5.85, 2.62, 6.75], [10.44, 3.95, 2.75], [1.75, 10.16, 8.82], [7.1, 1.85, 10.15], [4.6, 2.18, 1.37], [5.04, 6.89, 1.91], [9.55, 9.94, 10.22], [10.18, 4.44, 10.27], [3.68, 2.77, 8.91], [9.34, 6.93, 1.53], [6.98, 8.06, 6.85], [4.24, 5.78, 7.72], [3.68, 10.53, 6.09], [0.89, 4.36, 7.4], [3.21, 4.2, 4.58], [2.75, 4.81, 1.58], [1.38, 1.85, 0.1], [0.04, 9.57, 2.88], [6.83, 5.22, 5.16], [9.96, 6.95, 8.1], [3.65, 9.86, 1.65], [9.57, 10.15, 6.94], [7.43, 10.04, 1.71], [9.02, 2.6, 7.84], [4.41, 8.42, 9.46], [2.77, 7.5, 4.46], [7.28, 7.26, 9.82], [0.69, 1.47, 5.51]], "Nb": [[6.32, 10.15, 4.55], [6.97, 4.56, 1.9]], "O": [[7.63, 0.06, 10.6], [5.24, 4.0, 8.15], [9.25, 6.43, 10.19], [4.58, 10.62, 4.18], [9.66, 4.54, 8.2], [3.05, 7.15, 8.72], [6.75, 2.75, 1.27], [0.82, 5.46, 0.83], [10.16, 2.54, 4.11], [2.51, 1.04, 5.16], [2.42, 1.26, 9.18], [7.08, 1.85, 8.16], [10.18, 8.27, 6.49], [7.07, 6.39, 1.04], [2.8, 4.4, 8.1], [0.9, 7.73, 3.91], [3.04, 3.33, 0.2], [3.09, 5.94, 5.81], [7.64, 3.78, 3.6], [3.81, 3.19, 2.89], [5.45, 9.25, 6.07], [2.7, 8.9, 5.75], [9.41, 0.55, 8.66], [5.11, 2.05, 10.13], [5.46, 0.3, 1.62], [10.77, 2.86, 1.12], [7.71, 0.45, 3.37], [4.22, 1.62, 7.25], [0.73, 5.92, 9.04], [10.74, 5.86, 6.32], [5.41, 6.52, 9.36], [1.53, 4.33, 3.16], [10.59, 10.59, 4.57], [3.23, 6.6, 0.73], [1.9, 9.91, 2.51], [8.02, 6.8, 5.4], [9.77, 5.75, 3.3], [8.7, 2.98, 9.9], [0.57, 0.09, 10.43], [9.09, 1.23, 6.17], [7.89, 9.59, 5.84], [5.7, 6.46, 6.4], [8.89, 4.67, 1.29], [8.81, 8.82, 8.54], [7.75, 3.56, 6.17], [7.9, 6.58, 8.03], [3.62, 9.82, 8.15], [8.24, 8.5, 0.5], [0.12, 2.53, 7.17], [0.82, 10.71, 7.12], [3.56, 5.82, 3.23], [3.96, 8.27, 2.97], [0.44, 8.54, 9.16], [6.28, 8.74, 8.68], [9.22, 8.22, 3.13], [2.77, 9.13, 10.61], [5.24, 8.52, 0.62], [6.44, 1.27, 5.35], [9.51, 10.46, 1.54], [6.27, 5.84, 3.33], [1.71, 3.51, 5.66], [5.11, 3.99, 5.38], [0.16, 8.06, 1.02], [2.98, 0.99, 1.15], [0.82, 3.27, 9.49], [5.13, 4.78, 1.26], [6.53, 8.89, 3.14]]}}, "density": {"method": "The volume that VASP's r²SCAN+rVV10 gave after the learned potential's quench.", "known_error": "It was 4% from the measured density (root mean square) in 45 oxide glasses and dense films.", "g_per_cm3": 9.01}, "thermal_conductivity": {"method": "Calculated by the harmonic theory of Allen and Feldman, in r²SCAN+rVV10 without spin, by our plane-wave PAW DFT code. That relaxed the cell's atoms again at its volume, to 0.003 eV/Å, and found its force constants by perturbation theory, at 500 eV and Γ. They were interpolated to 4×4×4 wavevectors, with the long-ranged forces of the Born charges. A mode's diffusivity sums its couplings to the others by the heat flux, and we gave that sum's delta function a Gaussian's standard deviation of 1.1 meV, which is four spacings of the lower half of the modes. The modes have Bose–Einstein statistics, and the structure is frozen at every temperature. Anharmonicity, the long free paths of sound waves, any electrons' heat and a film's interfaces are left out.", "known_error": "It usually reads low, and it failed its check on films. For about 55 bulk oxide glasses at room temperature, it gave a median 0.8 of the measured value, and 0.65 to 1.1 for eight in ten. About a quarter of those were measured as diffusivities, which we multiplied by our own heat capacities. For 19 oxide and nitride films the median was 0.8 too, but that range was 0.5 to 1.6, and it predicted the changes between one laboratory's films no better than assuming none. In–Zn and In–Ga–Zn oxides read 0.45 to 0.75, and no oxide of Hf or Zr could be checked. Other temperatures are nearly unchecked, and the cold values can be much lower still, as Si₃N₄'s was at 100 K.", "cautions": ["Some of these results are doubtful; see the notes after them."], "at_300_k_w_per_m_k": 0.826, "along_x_y_and_z_at_300_k_w_per_m_k": [0.866, 0.79, 0.821], "by_temperature_w_per_m_k": {"100 K": 0.408, "150 K": 0.562, "200 K": 0.679, "250 K": 0.764, "300 K": 0.826, "400 K": 0.903, "500 K": 0.946, "600 K": 0.972}, "notes_on_the_results": {"cautions": ["In this cell, some interpolated modes away from Γ are imaginary, and are left out."]}}, "dielectric_response": {"method": "Perturbation theory in r²SCAN+rVV10 by our DFT code, on a shifted 2×2×2 mesh, with the ions' part from the harmonic modes at Γ. One soft mode can dominate that part in a cell.", "known_error": "These weren't themselves checked against measurements. In 356 oxide cells both constants were a median 2% above those of a method in VASP, whose static constant erred by about 25% against measured oxides. That one was 1.6 to 1.8 times too high for five of nine films with much La or Zr, and only 0.4 to 0.6 of the four highest measured constants, those of Nb₂O₅, SrTa₂O₆, LaLuO₃ and a bismuth borate.", "electronic_dielectric_constant": 4.37, "static_dielectric_constant": 17.7, "mean_born_charges_e": {"Hf": 5.02, "Nb": 5.62, "O": -2.49}}, "run_times": ["r²SCAN+rVV10 relaxation, perturbation theory with a field and Allen–Feldman sums in our DFT code (100 atoms): 801 s on 16 vCPUs (AMD EPYC)."]}